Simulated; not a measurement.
{"conductor": "PdSi (MnP type)", "space_group": "Pnma (62)", "shape": "a free-standing wire along [010]", "atoms_in_the_bare_cut's_repeat": "Pd3Si3", "nominal_diameter_nm_at_r²SCAN's_lattice": 0.57, "series": ["The wires of PdSi (MnP type) along [010]"], "about": "The ballistic conductance counts the channels that are open along the current, with the atoms at rest. It's the most that this perfect periodic structure could pass, with ideal contacts, and isn't a resistivity: a real line conducts far less once it's longer than a mean free path, and roughness can scatter its surface's states most.", "method": "Plane-wave PAW DFT in VASP, in r²SCAN, PBEsol, RPBE and PBEsol+SOC, at 450 eV, with the datasets Si and Pd, about 11 Å of vacuum and no dipole correction. The structure is r²SCAN's, and in PBEsol and RPBE it's scaled evenly to that method's own bulk volume, without being relaxed again. PBEsol+SOC adds spin–orbit coupling to PBEsol's converged potential, without further self-consistency. The self-consistent run, which gives the work function, has a Gaussian smearing of 0.06 eV, and k-points that span 60 Å or more. In its fixed potential we took the bands and their slopes at 91 k-points in r²SCAN, on a mesh that is 9 times as fine near the Fermi level. Our own script then continued each level linearly across its cell of that mesh, found the chemical potential at 300 K, and averaged the number of open channels over the electrons' energies. The bulk's values are calculated likewise, along the same direction. The nominal diameter and cross-section are those of a cylinder that holds the conductor's atoms at the bulk's mean volume for an atom. The excess energy is at 0 K, over as much of the bulk crystal as its atoms make. 1 fΩ m² is 10⁻¹⁵ Ω m², and one quantum is 77.5 µS.", "structure_found_by": "Of the round cuts of about this diameter through the crystal, we took the one that breaks the fewest bonds for its girth and keeps near the formula, by a count of bonds and not by DFT. It keeps r²SCAN's bulk lattice along its axis, in the shortest repeat. PBEsol relaxed all its atoms, both as cut and from a shaken start with no symmetry. The shaken one ended no lower, to within 4 meV, so r²SCAN then relaxed the other. Longer repeats and other packings weren't searched, so it needn't be the lowest form, and a real wire might reconstruct or break up. r²SCAN's relaxation has 0.1 eV of smearing, and k-points that span 80 Å or more. With those it also tried a start with parallel moments and one with mixed signs. No moment of 0.1 μB stayed that lowers the cell by 3 meV, so the final runs start with no spin. r²SCAN was also searched again with its final run's settings, from parallel and mixed moments, and the lowest settled state is taken if it's over 3 meV lower, in that method alone and with no further relaxation.", "tests": "Our sums gave free electrons' exact conductance within 1% in one, two and three dimensions, but they can miscount at a node or a small gap, usually upwards, unless the mesh there is very fine. Several metals' bulk conductances are within about 1% of those that a second code, our DFT code, gave by another method, and CoSi's and CuAl2's within 3%. A finer mesh moved most tested bulks' by at most about 1%. In six wires, of Cu, Ru, Mo, NiAl, CoSi and NbAs, a cutoff of 600 eV, 5 Å more vacuum or denser k-points in the self-consistent run moved r²SCAN's conductance by at most 1.3%, its excess energy by 0.2% and its work function by 0.09 eV (2%). Two other settings matter more. ", "lab_check": "The conductance hasn't been checked against measurements. The work functions missed our check, on 24 clean faces of ten elements, in films of 1.5 nm or more, against Derry, Kern and Worth's recommended values (as arXiv:1902.07811 quotes them). On average r²SCAN's were 0.28 eV (5.9%) off, PBEsol's 0.20 eV (4.2%) and RPBE's 0.41 eV (8.7%), mostly too low, where our mark was 5%. Their changes between faces were 38 to 43% off, against a mark of 35%, though about 89% had the right sign.", "doubts": ["Some of these results are doubtful; see the notes after them."], "results": {"r²SCAN": {"ballistic_conductance_along": {"[010]": {"in_quanta_of_2e2_over_h": 0.939, "per_area_of_the_cross_section_per_fOhm_m2": 0.283, "the_bulk's_per_fOhm_m2": 0.491, "over_the_bulk's": 0.575, "quanta_with_the_chemical_potential_shifted_by_eV": {"-0.2": 2.42, "-0.1": 1.89, "+0.1": 2.61, "+0.2": 3.03}, "conductivity_over_the_bulk's_if_all_states_had_one_lifetime": 0.267}}, "gap_eV": 0.07, "density_of_states_at_the_chemical_potential_per_eV_and_atom_of_the_conductor": 0.325, "the_bulk's_density_of_states": 0.25, "work_function_eV": 4.73, "excess_energy_eV_per_atom": 1.087, "excess_energy_per_nominal_surface_J_m2": 1.69}, "PBEsol": {"lengths_scaled_by": 0.9943, "ballistic_conductance_along": {"[010]": {"in_quanta_of_2e2_over_h": 1.34, "per_area_of_the_cross_section_per_fOhm_m2": 0.409, "the_bulk's_per_fOhm_m2": 0.499, "over_the_bulk's": 0.82, "quanta_with_the_chemical_potential_shifted_by_eV": {"-0.2": 2.76, "-0.1": 1.98, "+0.1": 2.78, "+0.2": 2.99}, "conductivity_over_the_bulk's_if_all_states_had_one_lifetime": 0.378}}, "gap_eV": 0.05, "density_of_states_at_the_chemical_potential_per_eV_and_atom_of_the_conductor": 0.506, "the_bulk's_density_of_states": 0.26, "work_function_eV": 4.73, "excess_energy_eV_per_atom": 1.171, "excess_energy_per_nominal_surface_J_m2": 1.84}, "RPBE": {"lengths_scaled_by": 1.0116, "ballistic_conductance_along": {"[010]": {"in_quanta_of_2e2_over_h": 0.727, "per_area_of_the_cross_section_per_fOhm_m2": 0.214, "the_bulk's_per_fOhm_m2": 0.486, "over_the_bulk's": 0.44, "quanta_with_the_chemical_potential_shifted_by_eV": {"-0.2": 2.39, "-0.1": 1.85, "+0.1": 2.54, "+0.2": 2.98}, "conductivity_over_the_bulk's_if_all_states_had_one_lifetime": 0.193}}, "gap_eV": 0.08, "density_of_states_at_the_chemical_potential_per_eV_and_atom_of_the_conductor": 0.283, "the_bulk's_density_of_states": 0.273, "work_function_eV": 4.56, "excess_energy_eV_per_atom": 0.858, "excess_energy_per_nominal_surface_J_m2": 1.3}, "PBEsol+SOC": {"lengths_scaled_by": 0.9943, "ballistic_conductance_along": {"[010]": {"in_quanta_of_2e2_over_h": 1.33, "per_area_of_the_cross_section_per_fOhm_m2": 0.405, "the_bulk's_per_fOhm_m2": 0.492, "over_the_bulk's": 0.822, "quanta_with_the_chemical_potential_shifted_by_eV": {"-0.2": 2.64, "-0.1": 1.97, "+0.1": 2.74, "+0.2": 2.99}, "conductivity_over_the_bulk's_if_all_states_had_one_lifetime": 0.416}}, "density_of_states_at_the_chemical_potential_per_eV_and_atom_of_the_conductor": 0.484, "the_bulk's_density_of_states": 0.261}}, "agreement_on_the_conductance_per_area": {"[010]": {"range_across_methods_as_percent_of_their_mean": 60, "it_is": "below the bulk's in every method"}}, "inside_the_wire": {"about": "In r²SCAN. The shares of the conductance along [010] weigh each state by its projections on the atoms' spheres, which favour d orbitals.", "a_bond_joins_atoms_of_the_ideal_cut_within_A": 2.93, "percent_of_the_bulk's_bonds_lost": 48, "mean_change_in_a_bond's_length_percent": -4.5, "widest_distance_across_between_nuclei_A": 4.4, "percent_of_atoms_that_lost_a_bond": 100, "percent_of_the_conductance_on_those": 100}, "structure_in_r²SCAN": {"repeat_A": [[3.4497, 0.0, 0.0]], "currents'_directions": {"[010]": [1.0, 0.0, 0.0]}, "atoms_A": [["Pd", 2.587, 3.186, 7.273], ["Pd", 0.862, 3.566, 5.095], ["Si", 0.862, 1.709, 6.631], ["Si", 2.587, 5.061, 5.697], ["Si", 0.862, 4.443, 8.7], ["Pd", 2.587, 5.886, 7.913]]}, "notes_on_the_results": {"doubts": ["In r²SCAN, PBEsol and RPBE it has a gap, so only thermal carriers conduct, and their number is very unsure, as these functionals usually underestimate gaps. The work function is then counted from within that gap.", "In PBEsol+SOC the conductance changes by over half within 0.1 eV of the chemical potential, so a small error in the levels would move it much."]}, "run_times": ["r²SCAN relaxation of a bulk crystal, in VASP, 2 runs (8 atoms): 133 to 293 s each on 16 vCPUs (AMD EPYC).", "r²SCAN bands of a bulk crystal, in VASP (8 atoms): 978 s on 32 vCPUs (AMD EPYC).", "PBEsol relaxation of a bulk crystal, in VASP, 2 runs (8 atoms): 43 to 218 s each on 16 vCPUs (Intel Xeon).", "PBEsol bands of a bulk crystal, in VASP (8 atoms): 445 s on 32 vCPUs (AMD EPYC).", "RPBE relaxation of a bulk crystal, in VASP, 2 runs (8 atoms): 90 to 262 s each on 16 vCPUs (AMD EPYC, Intel Xeon).", "RPBE bands of a bulk crystal, in VASP (8 atoms): 380 s on 32 vCPUs (AMD EPYC).", "PBEsol bands with spin–orbit coupling of a bulk crystal, in VASP (8 atoms): 1,431 s on 32 vCPUs (AMD EPYC).", "PBEsol relaxation of a wire, in VASP, 2 runs (6 atoms): 55 to 77 s each on 16 vCPUs (AMD EPYC, Intel Xeon).", "r²SCAN relaxation of a wire, in VASP (6 atoms): 153 s on 16 vCPUs (AMD EPYC).", "r²SCAN single point of a wire, in VASP, 4 runs (6 atoms): 151 to 206 s each on 16 vCPUs (AMD EPYC, Intel Xeon).", "r²SCAN bands of a wire, in VASP (6 atoms): 435 s on 16 vCPUs (Intel Xeon).", "r²SCAN single point of a bulk crystal, in VASP (8 atoms): 482 s on 16 vCPUs (AMD EPYC).", "PBEsol bands of a wire, in VASP (6 atoms): 197 s on 16 vCPUs (AMD EPYC).", "PBEsol single point of a bulk crystal, in VASP (8 atoms): 141 s on 16 vCPUs (AMD EPYC).", "RPBE bands of a wire, in VASP (6 atoms): 216 s on 16 vCPUs (AMD EPYC).", "RPBE single point of a bulk crystal, in VASP (8 atoms): 118 s on 16 vCPUs (AMD EPYC).", "PBEsol bands with spin–orbit coupling of a wire, in VASP (6 atoms): 607 s on 16 vCPUs (AMD EPYC)."]}